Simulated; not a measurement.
{"series": "P in place of the Ge on the dangling bonds in a stack of HfO₂ on Ge(001)", "what_changes": "the site", "about": "These values are gathered from the members' own records, and the series may have further members that aren't given here. A pair of members is compared in the methods that have both. The methods disagree on it if two put it in opposite orders, each by more than any stated margin, and it's otherwise too close to tell if one is within that margin. Signs are counted likewise. A percentage is null where the mean size is within the margin. Agreement between methods doesn't show that they're right.", "quantities": [{"quantity": "the energy that passivation takes up, in eV, with atoms exchanged with their elements and the Fermi level at mid-gap in Ge", "methods_and_checks": ["Plane-wave PAW DFT, with waves that fade out about a cutoff of 510 eV and end at 561, the one k-point (¼, ¼, ¼) and 0.01 eV of Gaussian smearing. The meta-GGA r²SCAN and the screened hybrid HSE06 each relaxed all the atoms, at a fixed lattice. The learned potential PET-MAD proposed the forms. Each defect is in its lowest held charge, and a group such as OH is whole unless a note says otherwise. A layer's band edges are calculated apart, in the same functional on a k-mesh, and lined up by the potential at its inner atoms. They are the bulk material's, and lack a thin layer's confinement, though a monolayer's are those of the lone sheet. A crystal's have r²SCAN's shift from spin–orbit coupling, which nothing else has, and a glass's lie in the tails of its bands. Against 10 measured activation energies of H₂'s reaction with dangling bonds and of the H's loss, with zero-point terms, HSE06 was 0.35 eV off on average (16% of their size). That missed our marks, but beat predicting no change between like cases. The others' mean misses were: HISS 0.36 eV (17%), r²SCAN 0.39 eV (18%). At the Si and Ge of a channel, its barriers counted from H₂ in the gas were on average 0.33 eV too low (21%), and its energies to free an H atom 0.48 eV too high (18%). Some of the measured barriers count from H₂ dissolved in the oxide, which could move that first error by 0.1 eV (6%) either way. Those are all in Si, SiGe, SiC or SiO₂, and no other material's, passivant's or step's energy was checked. r²SCAN's anharmonic X–H stretches were on average 2.6% from 12 measured ones, some of them on free surfaces. That failed our check, as it did no better between like cases than predicting no change. Against 10 measured levels of dangling bonds at Si and SiC under SiO₂, HSE06 was 0.58 eV off on average (28% of the gap). That failed our check, as it did no better between like cases than predicting no change. On Si its +1/0 levels were on average 0.31 eV too low (28%), and its 0/−1 levels 0.13 eV too high (12%). On SiC those of a C adatom over a second-layer C, which may not be the measured centre, were 2.01 eV too high (62%). Against 46 measured levels of main-group defects in bulk crystals, placed in the middle of such stacks' channels, HSE06 gave a value for 43, and was 0.13 eV off on average (7% of the gap). That missed our marks, but beat predicting no change between like cases. Against 24 measured levels of transition metals placed likewise, HSE06 was 0.18 eV off on average (13% of the gap). That passed our check. Against 9 measured levels in insulators, which are less surely assigned, HSE06 gave a value for 7, and was 0.54 eV off on average (8% of the insulator's calculated gap), mostly too low. That missed our marks, but beat predicting no change between like cases. Against 36 measured valence offsets at insulators, HSE06 was 0.73 eV off on average (36% of their size), mostly too low. That missed our marks, but beat predicting no change between like cases. HSE06's isotropic hyperfine couplings were a median of 22% from 9 measured ones. That missed our marks, but beat predicting no change between like cases. For HfO₂ on Ge(001), the HSE06 barrier for holes from Ge into amorphous HfO₂, as a mean over its interfaces, is 0.86 eV (32%) under the median of 6 laboratories' measurements, which span 0.6 eV. For HfO₂ on Ge(001), the HSE06 barrier for electrons from Ge into amorphous HfO₂, as a mean over its interfaces, is 1.05 eV (53%) over the median of 3 laboratories' measurements. "], "members": [{"member": "a dangling bond on Ge, backed by three Ge, at H107, 0.6 Å into the Ge from interface 2, the lower (001) face of Ge under HfO₂", "note": "At mid-gap HSE06 has the charge −1 when bare, and 0 with the passivant. ", "HSE06": -0.64, "HISS": -0.81, "r²SCAN": -0.56}, {"member": "a dangling bond on Ge, backed by two Ge and one O, at H105, 0.3 Å into the Ge from interface 2, the lower (001) face of Ge under HfO₂", "note": "At mid-gap HSE06 has the charge −1 when bare, and 0 with the passivant. With the passivant: In HSE06's charge −2 the stack has rebonded well beyond the defect, and an atom over 5 Å away has moved by over 1 Å. Its energy and levels include that rearrangement.", "HSE06": -0.05, "HISS": -0.2, "r²SCAN": 0.04}], "agreement": {"margin": 0.05, "all methods": {"on_each_member's_sign": {"agree": 1, "disagree": 0, "too_close_to_tell": 1}, "on_each_pair's_order": {"agree": 1, "disagree": 0}}, "HISS against HSE06": {"on_each_member's_sign": {"agree": 1, "disagree": 0, "too_close_to_tell": 1}, "on_each_pair's_order": {"agree": 1, "disagree": 0}, "mean_difference": -0.16, "mean_absolute_difference_as_percent_of_the_mean_size": 46.4, "mean_absolute_difference_in_changes_between_members_as_percent_of_their_mean_size": 3.4}, "r²SCAN against HSE06": {"on_each_member's_sign": {"agree": 1, "disagree": 0, "too_close_to_tell": 1}, "on_each_pair's_order": {"agree": 1, "disagree": 0}, "mean_difference": 0.085, "mean_absolute_difference_as_percent_of_the_mean_size": 24.6, "mean_absolute_difference_in_changes_between_members_as_percent_of_their_mean_size": 1.7}}}]}